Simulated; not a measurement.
{"material": "A free film of tetragonal (P4₂/nmc) Hf0.5Zr0.5O2 with (110) faces, 6 layers of cations thick, at its crystal's own lattice, with 2 × (O replaced by NH) on each face of the cell", "series": ["A free film of tetragonal (P4₂/nmc) Hf0.5Zr0.5O2 with (110) faces, 6 layers of cations thick, at its crystal's own lattice, with both faces ended alike. What changes is the ending.", "A free film of a compound in the phase tetragonal (P4₂/nmc) with (110) faces, 6 layers of cations thick, at its crystal's own lattice, with 2 × (O replaced by NH) on each face of the cell. What changes is the compound.", "A free film of Hf0.5Zr0.5O2 with faces that come from the fluorite cube's {100}, 6 layers of cations thick, at its crystal's own lattice, with 2 × (O replaced by NH) on each face of the cell. What changes is the phase and its face.", "A free film of tetragonal (P4₂/nmc) Hf0.5Zr0.5O2 with (110) faces, 6 layers of cations thick, at its crystal's own lattice, with n × (O replaced by NH) on each face of the cell. What changes is the number n."], "method": "Plane-wave PAW DFT in VASP 6.6.1, with static nuclei and a 600 eV cutoff, on a neutral periodic film of Hf6Zr6O20N4H4 with 14 Å of vacuum and a dipole correction. It was cut from the crystal's r²SCAN+rVV10 structure (indexed on a cell of 3.580, 3.580 and 5.181 Å at 90.0°, 90.0° and 90.0°), with a face of 5.062 × 5.181 Å at 90.0°. Hf and Zr fill alternate planes, which cross the film. Energies are on a 2×2 k-mesh that is shifted off Γ. Levels are on a 2×2 one with Γ, which can miss a band's edge, and so are HSE06's energies, as differences from r²SCAN+rVV10's. One-shot HSE06 is HSE06's energy and levels on r²SCAN+rVV10's orbitals, without self-consistency. There is no vibrational energy, substrate or electrode. The learned potential PET-MAD, with an electrostatic term of ours, relaxed 548 arrangements of a face on 1 cut of the crystal, with the inside held, and then 41 whole films. It also relaxed 17 starts made from the forms that like films take at another thickness or strain, in a smaller cell or in a like compound, or from its own with Hf and Zr exchanged. With steps from PET-MAD, r²SCAN+rVV10 relaxed 6 structures, and this is the lowest that keeps the phase. The others ended +0.04, +0.55, -0.92, -1.01 and -1.30 eV from it. No larger cell was searched, and no other phase unless this film or a like one fell into it. Every atom was free, with no symmetry. The other functionals' values are single points on that structure and on its crystal's. By our own marks, a film keeps its phase if at most a twentieth of its middle layers' bonds break, as few are new, and as vectors they lie within 0.3 Å of the crystal's on average, and keep 40% of the differences between their lengths. A bond that moves by over 1.2 Å counts as broken.", "known_errors": ["We have no measured energy for this sort of ending.", "The crystals' ionisation energies in HSE06, one-shot or self-consistent, against 9 from photoemission on oxides and GaN: 7% off on average (our mark is 10%), and 3 are too large in size; the changes between them are 71% off (mark 50%), and 24 of 27 go the right way. This missed our marks.", "A search with twice the effort, from another seed, found a lower form, by over 0.02 J/m², in 3 of 34 films with an ending or moved ions that keep their phase. The largest gain was 0.09 J/m², or 8% of their mean surface energy.", "The records give the forms so found, but a film with no such start may have missed as much.", "With hydrogen on the faces, the levels depend on which of several nearly tied arrangements is lowest. In 33 of our first 94 watered films with several forms, those within 0.1 eV of each other differed by over 0.5 eV in the vacuum's step, and by up to 1.9 eV, or 30% of an ionisation energy.", "In PBEsol, Quantum ESPRESSO's energies for each area differ from VASP's by 1.1% on average, in 82 of our bare films.", "On average over the 306 of our bare Hf0.5Zr0.5O2 films that had both, one-shot HSE06 differs from self-consistent HSE06 by 0.2% in the energy for each area, +0.05 eV (+0.6%) in the ionisation energy and +0.13 eV (+2.4%) in the gap."], "doubts": ["Some of these results are doubtful; see the notes after them."], "thickness_at_the_crystal's_density_nm": 1.52, "r²SCAN+rVV10_phase": "Of the 48 bonds that its middle has as cut, it has broken 2, and it has made 0 new. As vectors they lie 0.17 Å from the crystal's, and have 104% of the differences between their lengths. The coordination there is 6.6. So it keeps its phase. It is only metastable, as another film that was found lies 1.30 eV a cell (108 meV per cation) lower in r²SCAN+rVV10, at the same lattice. Of the 48 bonds that that one's middle has as cut, it has broken 6, and it has made 0 new. As vectors they lie 0.67 Å from the crystal's, and have 37% of the differences between their lengths. The coordination there is 6.6. So it has left its phase, as it was cut. Of the compound's crystals that we calculated, each turned and strained to fit, the nearest to its middle is monoclinic (P2₁/c), with the atoms a root-mean-square 0.20 Å off, and the next is non-polar orthorhombic (Pbcn), at 0.33 Å. That is no close fit.", "energies": {"about": "The film's energy over that of its crystal and the gases, for the area of its two faces, so it's their mean. The cell takes up 4 NH3 and gives off 4 H2O, as free molecules at 0 K.", "surface_energy_J_per_m2": {"r²SCAN+rVV10": 3.27, "r²SCAN": 3.046, "PBEsol": 2.815, "LDA": 3.097, "one-shot HSE06": 2.79, "HSE06": 2.787, "spread_as_percent_of_the_main_value": 15}, "the_compound's_usual_phase": "monoclinic (P2₁/c)", "the_film's_energy_over_that_phase's_crystal_and_the_gases_meV_per_cation": {"r²SCAN+rVV10": 987.1, "r²SCAN": 945.2, "PBEsol": 874.6, "LDA": 929.7, "one-shot HSE06": 887.0, "HSE06": 885.3}, "its_own_crystal's_part_of_that_meV_per_cation": {"r²SCAN+rVV10": 94.9, "r²SCAN": 114.1, "PBEsol": 106.6, "LDA": 84.7, "one-shot HSE06": 125.9, "HSE06": 124.8}, "coverage": "7.63 × (O replaced by NH) per nm²", "energy_of_the_change_from_the_bare_film_eV": {"for": "each (O replaced by NH)", "r²SCAN+rVV10": 0.882, "r²SCAN": 0.922, "PBEsol": 0.779, "LDA": 0.744, "one-shot HSE06": 0.8, "HSE06": 0.799, "methods_agree_on_the_sign": "yes"}}, "r²SCAN+rVV10_stress": {"about": "The film's stress beyond its crystal's, as the mean of its two faces. It's positive where a face would shrink, and x is along the cell's first axis.", "surface_stress_N_per_m": {"xx": -0.91, "yy": 0.84, "xy": 0.02}}, "levels_eV": {"the_top's_vacuum_over_the_bottom's": {"r²SCAN+rVV10": 0.01, "r²SCAN": 0.01, "PBEsol": 0.01, "LDA": 0.01, "HSE06": 0.0}, "about_the_edges": "Against the vacuum beside each face. The film's own edges are its last filled and first empty levels, wherever in the film they lie. The crystal's edges are those of the bulk, placed by the mean potential at the middle layers' cations, so they leave out surface states and confinement.", "the_film's_own_edges": {"r²SCAN+rVV10": {"top": {"ionisation_energy": 5.47, "electron_affinity": 2.18}, "bottom": {"ionisation_energy": 5.47, "electron_affinity": 2.18}, "gap": 3.29}, "one-shot HSE06": {"top": {"ionisation_energy": 6.05, "electron_affinity": 1.75}, "bottom": {"ionisation_energy": 6.04, "electron_affinity": 1.75}, "gap": 4.29}, "HSE06": {"top": {"ionisation_energy": 5.98, "electron_affinity": 1.77}, "bottom": {"ionisation_energy": 5.98, "electron_affinity": 1.77}, "gap": 4.21}}, "the_crystal's_edges": {"r²SCAN+rVV10": {"top": {"ionisation_energy": 6.08, "electron_affinity": 1.27}, "bottom": {"ionisation_energy": 6.08, "electron_affinity": 1.26}, "gap": 4.81}, "one-shot HSE06": {"top": {"ionisation_energy": 6.78, "electron_affinity": 0.75}, "bottom": {"ionisation_energy": 6.78, "electron_affinity": 0.75}, "gap": 6.03}, "HSE06": {"top": {"ionisation_energy": 6.7, "electron_affinity": 0.76}, "bottom": {"ionisation_energy": 6.69, "electron_affinity": 0.76}, "gap": 5.94}}, "change_in_the_crystal's_ionisation_energy_from_the_bare_film_as_the_faces'_mean": {"r²SCAN+rVV10": -2.09, "one-shot HSE06": -2.09, "HSE06": -2.2, "methods_agree_on_the_sign": "yes"}}, "r²SCAN+rVV10_structure": {"about": "Coordinations are Hoppe's effective ones, with their weighted bond lengths. An anion's charge is Bader's, with its hydrogens'. A face's anions are those down to 1.2 Å under its outer layer of cations.", "space_group_within_0.05_A": "P2_1", "its_cut_leaves_two_like_faces": true, "the_crystal": {"coordination": 6.7, "bond_A": 2.15, "bader_charge_e": 2.68, "anions": ["8 O on 4 cations at 2.22 Å, -1.34 e"]}, "layers_of_cations_from_the_top": {"coordination": [4.9, 6.6, 6.6, 6.6, 6.6, 4.9], "bond_A": [2.09, 2.151, 2.143, 2.145, 2.151, 2.091], "bader_charge_e": [2.52, 2.64, 2.68, 2.68, 2.64, 2.52]}, "spacings_between_them_A": [2.424, 2.561, 2.545, 2.563, 2.424], "their_changes_from_the_crystal's_percent": [-4.2, 1.2, 0.5, 1.2, -4.2], "each_face's_anions_and_any_foreign_ones_inside": {"top": ["1 N on 4 cations at 2.16 Å, -1.67 e", "1 NH2 on 2 cations at 2.38 Å, -0.67 e", "1 O on 2 cations at 2.04 Å, -1.30 e", "1 O on 3 cations at 2.13 Å, -1.34 e"], "bottom": ["1 N on 4 cations at 2.16 Å, -1.67 e", "1 NH2 on 2 cations at 2.38 Å, -0.67 e", "1 O on 2 cations at 2.04 Å, -1.30 e", "1 O on 3 cations at 2.13 Å, -1.34 e"]}, "cell_A": [[5.062, 0.0, 0.0], [0.0, 5.181, 0.0], [0.0, 0.0, 30.9]], "fractional_positions": {"H": "0.6395 0.8111 0.7732; 0.8621 0.6006 0.7615; 0.3650 0.4058 0.2393; 0.1427 0.1965 0.2268", "N": "0.7337 0.7289 0.7475; 0.2293 0.7712 0.6734; 0.7289 0.2342 0.3268; 0.2355 0.2767 0.2528", "O": "0.2192 0.2665 0.7394; 0.7103 0.2211 0.6746; 0.7214 0.7164 0.6610; 0.2230 0.2666 0.6557; 0.7590 0.2862 0.5864; 0.2588 0.6880 0.5857; 0.7521 0.7896 0.5815; 0.2819 0.1752 0.5750; 0.7482 0.6943 0.5018; 0.7443 0.2082 0.5013; 0.2433 0.8008 0.4988; 0.2487 0.3147 0.4986; 0.7808 0.8318 0.4253; 0.2509 0.2183 0.4189; 0.7581 0.3192 0.4145; 0.2581 0.7213 0.4138; 0.7243 0.7387 0.3446; 0.2214 0.2880 0.3392; 0.2119 0.7828 0.3258; 0.7194 0.7378 0.2608", "Zr": "0.9969 0.0185 0.7049; 0.4798 0.9830 0.6244; 0.9924 0.9990 0.5401; 0.4923 0.0094 0.4602; 0.9794 0.0232 0.3760; 0.4974 0.9860 0.2953", "Hf": "0.4556 0.4916 0.7004; 0.9810 0.5248 0.6241; 0.5060 0.4836 0.5425; 0.0052 0.5241 0.4577; 0.4798 0.4820 0.3761; 0.9560 0.5132 0.2998"}}, "notes_on_the_results": {"doubts": ["Any faces with which it leaves its phase are passed over, so its faces needn't be those that it has at other thicknesses.", "The bare film that its change counts from is only metastable, 0.64 J/m² over one that has left the phase, in r²SCAN+rVV10.", "No barrier towards the lower film was calculated, so this one may only rest on a shoulder on the way there."]}, "run_times": ["a crystal's r²SCAN+rVV10 relaxation in VASP, with steps from PET-MAD, 5 runs (12 to 24 atoms): 246 to 776 s each on 16 vCPUs (AMD EPYC, Intel Xeon).", "a search of the faces with the learned potential PET-MAD, 5 runs (36 to 40 atoms): 160 to 513 s each on 16 vCPUs (AMD EPYC, Intel Xeon).", "a film's r²SCAN+rVV10 relaxation in VASP, with steps from PET-MAD, 11 runs (36 to 40 atoms): 490 to 2,201 s each on 16 vCPUs (AMD EPYC).", "relaxations with the learned potential PET-MAD, 7 runs (36 to 40 atoms): 38 to 122 s each on 8 vCPUs (AMD EPYC, Intel Xeon).", "a film's single points in VASP, in r²SCAN+rVV10, r²SCAN, PBEsol and the LDA, with Bader's charges by critic2, 2 runs (36 to 40 atoms): 572 to 601 s each on 16 vCPUs (AMD EPYC).", "a film's one-shot HSE06 single point in VASP, after one in r²SCAN+rVV10, 2 runs (36 to 40 atoms): 257 to 319 s each on 16 vCPUs (AMD EPYC, Intel Xeon).", "a film's HSE06 single point in VASP, after one in r²SCAN+rVV10, 2 runs (36 to 40 atoms): 2,339 to 3,234 s each on 32 vCPUs (AMD EPYC).", "a crystal's single points in VASP, in r²SCAN+rVV10, r²SCAN, PBEsol and the LDA, with Bader's charges by critic2 (12 atoms): 136 s on 8 vCPUs (Intel Xeon).", "a crystal's one-shot HSE06 single point in VASP, after one in r²SCAN+rVV10, 3 runs (12 atoms): 97 to 210 s each on 8 vCPUs (AMD EPYC).", "a crystal's HSE06 single point in VASP, after one in r²SCAN+rVV10 (12 atoms): 750 s on 16 vCPUs (AMD EPYC).", "a crystal's single points in VASP, in r²SCAN+rVV10, r²SCAN, PBEsol and the LDA, with Bader's charges by critic2, 2 runs (12 atoms): 192 to 322 s each on 16 vCPUs (AMD EPYC).", "a crystal's HSE06 single point in VASP, after one in r²SCAN+rVV10, 2 runs (12 atoms): 929 to 1,123 s each on 32 vCPUs (AMD EPYC).", "a molecule's r²SCAN+rVV10 relaxation in VASP, and its single points in the other functionals, 2 runs (3 to 4 atoms): 344 to 457 s each on 16 vCPUs (AMD EPYC, Intel Xeon)."]}